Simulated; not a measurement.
{"formula": "Cs3Ca2I2Cl5", "space_group": "I4/mmm", "property": "refractive index and optical absorption", "method": {"name": "r²SCAN with spin–orbit coupling, by independent particles, with the shift that would give HSE06's gap without the coupling, and without excitons, local fields or phonons", "program": "dft", "known_error": "In our tests it missed 15 measured gaps of compounds of Tl, Pb or Bi by 0.4 eV on average, mostly too low, and eight refractive indices were 4% too high."}, "notes": ["Each transition is smeared by 0.1 eV, which limits how well an onset is placed.", "The onsets rest on HSE06's gap, which is too narrow in such halides, and leave out excitons, which lower a real edge and so take back part of that error. In our tests on five, that gap lay from 1.5 eV under the measured edge of absorption to 0.3 above it.", "The remaining notes are on the crystal's structure and ground state.", "The gap of a halide in r²SCAN+rVV10 is typically 25 to 35% too narrow, by our tests.", "With spin–orbit coupling a gap in r²SCAN+rVV10 is usually too narrow, so it needn't be nearer the real one than the gap without."], "values": {"refractive_index_at_long_wavelengths": 1.72, "electronic_permittivity": 2.94, "refractive_index_at_589_nm": 1.74, "refractive_index_at_589_nm_by_polarisation": {"across c": 1.74, "along c": 1.76}, "birefringence_at_long_wavelengths": 0.017, "birefringence_at_589_nm": 0.02, "abbe_number": 36, "onset_of_direct_absorption_at_1_per_μm_eV": 5.51, "onset_above_band_gap_eV": 0.21, "onset_of_direct_absorption_at_10_per_μm_eV": 5.99, "direct_absorption_at_589_nm_per_μm": 0, "efficiency_of_an_ideal_solar_cell_0.5_μm_thick_by_direct_absorption_percent": 0.0}, "structure": {"cell": {"a": 5.405, "c": 29.457}, "sites": [["Cs", "2a", 0, 0, 0], ["Cs", "4e", 0, 0, 0.1733], ["Ca", "4e", 0, 0, 0.4087], ["I", "4e", 0, 0, 0.3031], ["Cl", "2b", 0, 0, 0.5], ["Cl", "8g", 0, 0.5, 0.0887]], "relaxed_in": "r²SCAN+rVV10", "starting_structure": "a calculated one from the Alexandria database"}, "ground_state": {"method": "r²SCAN+rVV10", "program": "dft", "energy_above_hull_meV_per_atom": 0, "magnetic_order": "none"}, "notes_on_the_results": {"notes": ["Every transition is moved up by 0.62 eV, which without the coupling would make the least direct gap 5.60 eV, as in HSE06. The coupling narrows r²SCAN's least direct gap by 0.31 eV, to 4.67 eV, which the shift makes 5.29 eV. It narrows r²SCAN's band gap by 0.31 eV, and the same change turns the 5.60 eV in HSE06 into 5.29 eV.", "Some polarisation reaches 1 per μm at 5.44 eV, and at 5.56 eV all of them do, a spread of 0.12 eV. By axis, it is first reached at 5.56 eV across c and 5.44 eV along c.", "Up to 12 eV, the mean ε₂, smoothed by 0.1 eV, has peaks of 4.5 at 8.3 eV and 3.4 at 9.8 eV.", "Without the coupling, by the same functional and shift, absorption would reach 1 per μm at 5.74 eV, which is 0.14 eV above its band gap of 5.60 eV; the spread between polarisations would be 0.13 eV; the index at 589 nm would be 1.74; the Abbe number would be 36.8; a film's efficiency would be 0.0%."]}, "run_times": {"this_property": ["r²SCAN single point, 2 runs (12 atoms): 9 s (25 k-points) and 12 s (100 k-points) on 4 vCPUs (Intel Xeon).", "r²SCAN single point with band energies, 2 runs (12 atoms, 25 k-points): 8 s (bands at 3 k-points) and 31 s (bands at 29 k-points) on 4 vCPUs (Intel Xeon).", "HSE06 single point with band energies (12 atoms, 25 k-points, bands at 4 k-points): 41 s on 16 vCPUs (Intel Xeon).", "r²SCAN+SOC single point with band energies (12 atoms, 25 k-points, with a search for the band edges over many further k-points): 7 s on 16 vCPUs (AMD EPYC).", "r²SCAN+SOC single point with independent-particle optics (12 atoms, 49 k-points, 3,136-point k-mesh for the optics, 284 bands): 24 min on 16 vCPUs (Intel Xeon).", "r²SCAN single point with independent-particle optics (12 atoms, 49 k-points, 3,136-point k-mesh for the optics, 142 bands): 2.0 min on 16 vCPUs (Intel Xeon).", "r²SCAN single point with independent-particle optics (12 atoms, 49 k-points, 142 bands, k·p interpolation between the k-points): 78 s on 4 vCPUs (Intel Xeon).", "Together these used 7.4 vCPU-hours."]}}